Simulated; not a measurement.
{"formula": "Th2Rh6B", "space_group": "Fm-3m", "property": "optical response and colour of a metal", "method": {"name": "r²SCAN", "program": "dft", "known_error": "In our tests on 21 metals, its reflectance near 633 nm missed the measured one by 4 percentage points in the median, but by 19 to 28 in copper, TiN and AuAl₂, and in an earlier test by 38 in VN."}, "notes": ["The spectrum is that of independent particles, without local fields or spin–orbit coupling. The free electrons' damping isn't calculated, but taken as 0.1 eV. The transitions between bands are smeared by 0.1 eV, and their lifetimes, which would smooth peaks and dips, are left out.", "A reflectance is a flat surface's at normal incidence, and the colour is that of its mirror reflection in daylight. They and ε are means over polarisations. The film is free-standing and has that mean ε, and the sunlight is AM1.5G. The sphere is far smaller than the wavelength, and a value for a range is a mean over photon energy. The dip is the lowest clear local minimum from 390 to 750 nm, and its place is only rough.", "These are the figures of the magnetic order that is given, and can change much with that order. The plasma energy and colour can be far off if the moments are false.", "The lowest plasmon is taken as the first energy at which ε₁ rises through zero with an ε₂ under 2, or under 5 if that zero is sharp. The strongest peak of energy loss can lie far higher. Over 8 eV ε₁ often grazes zero, so the plasmon can be many eV wide, and another zero could have counted. Its energy hasn't been tested against measurement."], "caution": "The crystal's structure or ground state is in some doubt; see the notes after the results.", "structure": {"cell": {"a": 8.339}, "sites": [["Th", "8c", 0.25, 0.25, 0.25], ["Rh", "24e", 0.2546, 0, 0], ["B", "4a", 0, 0, 0]], "relaxed_in": "r²SCAN", "starting_structure": "a calculated one from the Open Quantum Materials Database"}, "values": {"unscreened_plasma_energy_of_free_electrons_eV": 5.05, "lowest_plasmon_eV": 12.63, "interband_onset_eV": null, "reflectance_percent": {"450 nm": 47, "550 nm": 41, "633 nm": 47, "650 nm": 46}, "permittivity_at_633_nm": {"ε1": 6.1, "ε2": 17}, "dip_in_reflectance": {"wavelength_nm": 520, "reflectance_percent": 40}, "interband_ε2": {"0.5 eV": 31, "0.75 eV": 23, "1 eV": 21, "1.25 eV": 18, "1.5 eV": 12, "2 eV": 16, "3 eV": 14, "5 eV": 18}, "colour_CIELAB": {"L*": 71, "a*": 6, "b*": -3, "C*": 7}, "sunlight_absorbed_by_an_opaque_piece_percent": 48, "daylight_through_a_10_nm_film_percent": 31, "absorption_of_a_small_sphere_in_water_um2_per_um3": {"400 to 700 nm": 11, "700 to 1350 nm": 7.5}, "mean_interband_ε2_from_800_to_2500_nm": 21}, "ground_state": {"method": "r²SCAN", "program": "dft", "energy_above_hull_meV_per_atom": 0, "magnetic_order": "ferromagnetic", "kind_of_order_is_decided_in_this_method": false}, "notes_on_the_results": {"notes": ["The mean ε₁ first rises through zero at 1.45 eV, but with an ε₂ of 14 that is too damped to count as a plasmon. The lowest zero that is sharp, or has little loss, is the plasmon at 12.63 eV.", "Up to 8 eV, the mean ε₂ of the transitions between bands has local peaks of 17 at 1.9 eV, 18 at 3.3 eV and 19 at 4.9 eV. It is already over 1 at 0.3 eV, the lowest energy that is looked at, so no onset is given. A clear window, in which it stays under 1 just above the plasmon, is looked for only where the plasmon lies under 5 eV.", "Between 0.5 and 5 eV, a small sphere of it in water absorbs with its most prominent peak at 2.20 eV, where its cross-section for each volume is 12 μm² per μm³ and ε is 5.4 + 13i. By 5 eV that cross-section has risen further, to 28. The sphere's plasmon needs ε₁ near −3.5 and a small ε₂.", "The remaining notes are on the crystal's structure and ground state.", "The magnetic order is undecided, since the lowest states are too close to rank with confidence. DFT often gives a metal weak moments that the real one lacks, so this one's may not be real."]}, "run_times": {"this_property": ["r²SCAN single point with independent-particle optics (9 atoms, 9×9×9 k-mesh, 164 bands, k·p interpolation between the k-points, spin-polarised): 67 s on 4 vCPUs (AMD EPYC)."]}}